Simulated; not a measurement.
{"formula": "ZrRh4Al5", "space_group": "P4/mmm", "property": "relaxed structure and formation energy", "method": {"name": "r²SCAN", "program": "dft", "known_error": "On alloys and other crystals with few anions or none in our tests, it missed measured formation enthalpies by 0.05 eV per atom and volumes by 1.5% on average. Its competing phases and elements may have used any of our builds. Put on one zero, their energies agreed within 0.13 meV per atom in nine of ten, but about one magnetic run in fifty ended in another state."}, "notes": ["A learned potential took the relaxation's first steps, and DFT finished it. No distortion of lower symmetry was looked for, except any that an order of spins or orbitals brings, so the crystal may be unstable against one.", "The hull is built from a list of measured and predicted phases of these elements, in the same method. Most of those were relaxed by a learned potential and then loosely by DFT, which in a few left the potential's cell as it was.", "In our tests the cohesive energies of 22 transition metals missed by 0.4 eV per atom on average, and a compound carries its elements' errors in proportion.", "The states at the Fermi level are averaged over about 0.1 eV.", "A label such as Rh1 counts that element's sites, in the structure's order.", "The formation energy is relative to ω-Zr (lower in r²SCAN than its usual form), fcc Rh and fcc Al.", "Our list of phases has no other structure of this formula, so none was compared."], "structure": {"cell": {"a": 2.979, "c": 16.152}, "sites": [["Zr", "1a", 0, 0, 0], ["Rh", "2g", 0, 0, 0.2228], ["Rh", "2g", 0, 0, 0.4079], ["Al", "1d", 0.5, 0.5, 0.5], ["Al", "2h", 0.5, 0.5, 0.1303], ["Al", "2h", 0.5, 0.5, 0.3142]], "relaxed_in": "r²SCAN", "before_relaxation": {"source": "a calculated one from the Alexandria database", "space_group": "P4/mmm", "cell": {"a": 3.004, "c": 16.222}, "sites": [["Zr", "1a", 0, 0, 0], ["Rh", "2g", 0, 0, 0.2213], ["Rh", "2g", 0, 0, 0.4073], ["Al", "1d", 0.5, 0.5, 0.5], ["Al", "2h", 0.5, 0.5, 0.1285], ["Al", "2h", 0.5, 0.5, 0.3128]]}}, "values": {"formation_energy_eV_per_atom": -1.028, "energy_above_hull_meV_per_atom": 26, "cohesive_energy_eV_per_atom": 5.57, "band_gap_eV": 0.0, "states_at_fermi_level_per_eV_per_atom": 0.28, "unenhanced_sommerfeld_coefficient_mJ_per_K2_per_mol_of_atoms": 0.66, "density_g_per_cm3": 7.39, "volume_Å3_per_atom": 14.34, "magnetic_order": "none", "dimensions_of_bonding": 3, "is_polar": false, "nearest_neighbours_Å": {"Rh–Al": 2.57, "Zr–Al": 2.98}, "neighbours": {"Zr": "8 Al at 2.98 Å and 4 Zr at 2.98 Å [cuboctahedron]", "Rh1": "8 Al (4 at 2.57 and 4 at 2.58 Å) and 5 Rh (4 at 2.98 and 1 at 2.99 Å)", "Rh2": "8 Al (4 at 2.58 and 4 at 2.59 Å) and 6 Rh (5 at 2.98 and 1 at 2.99 Å)", "Al1": "8 Rh at 2.58 Å and 6 Al (4 at 2.98 and 2 at 3.00 Å)", "Al2": "4 Rh at 2.58 Å, 5 Al (1 at 2.97 and 4 at 2.98 Å) and 4 Zr at 2.98 Å", "Al3": "8 Rh (4 at 2.57 and 4 at 2.59 Å) and 6 Al (1 at 2.97, 4 at 2.98 and 1 at 3.00 Å)"}, "shortest_distances_of_other_pairs_Å": {"Zr–Rh": 3.6}, "lowest_mixture_of_other_formulas": [{"formula": "RhAl", "space_group": "Pm-3m", "share_of_atoms": 0.7, "formation_energy_eV_per_atom": -1.167, "structure_is_from": "the Materials Project"}, {"formula": "Zr2RhAl3", "space_group": "P6_3/mmc", "share_of_atoms": 0.3, "formation_energy_eV_per_atom": -0.794, "structure_is_from": "Alexandria"}], "energy_above_that_mixture_meV_per_atom": 26}, "notes_on_the_results": {"notes": ["No lower state came from starting with parallel or opposed spins."]}, "run_times": {"relaxation_and_ground_state": ["The learned potential PET-MAD, first guess at the structure, which DFT may not use (10 atoms): 13 s on 4 vCPUs (AMD EPYC).", "r²SCAN single point, 6 runs (10 atoms): from 8 s (64 k-points, spin-polarised) to 17 s (288 k-points, spin-polarised, light settings) on 4 vCPUs (AMD EPYC), summing to 74 s.", "r²SCAN single point, 4 runs (20 atoms, 144 k-points, spin-polarised, light settings): 11 to 22 s each on 16 vCPUs (AMD EPYC), summing to 64 s.", "r²SCAN relaxation, 2 runs (10 atoms, 4 steps): 9 s (324 k-points) and 9 s (576 k-points) on 16 vCPUs (AMD EPYC).", "r²SCAN single point with band energies (10 atoms, 507 k-points, bands at 169 k-points): 11 s on 16 vCPUs (AMD EPYC).", "Together these used 31 vCPU-minutes."]}}